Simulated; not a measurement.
{"formula": "Cu2CdSnTe2S2", "space_group": "Fmm2", "property": "quasiparticle band gap", "method": {"name": "G₀W₀ from HSE06 with the DFT code's correction for the incomplete basis, without phonons or spin–orbit coupling", "program": "The DFT code, with the basis correction from", "known_error": "In our tests on 40 compounds of Cu, G₀W₀ from HSE06 with the basis correction and the self-energy's diagonal alone missed 27 measured band gaps by 0.2 eV on average (by 5% in the median) and by 0.9 at worst, and was too wide in 20 and too narrow in 7. It lay from 0.15 eV above to 0.96 eV above the 13 measured optical gaps, which excitons can lower, and differed from them by 14% in the median. Spin–orbit coupling was included in 1 of those tests."}, "notes": ["Spin–orbit coupling on Sn and Te can narrow the gap by tenths of an eV or more where their p or d states form a band edge, above all a degenerate one.", "The remaining notes are on the crystal's structure and ground state.", "r²SCAN+rVV10 puts Cu's and Ag's filled d levels too high, so such a compound's gap is typically 0.6 to 1.1 eV too narrow, and can close."], "structure": {"cell": {"a": 8.31, "b": 8.333, "c": 11.581}, "sites": [["Cu", "8b", 0.25, 0.25, 0], ["Cd", "4a", 0, 0, 0.2059], ["Sn", "4a", 0, 0, 0.7189], ["Te", "8c", 0, 0.247, 0.3694], ["S", "8d", 0.2372, 0, 0.5879]], "relaxed_in": "r²SCAN+rVV10", "starting_structure": "a calculated one from the Open Quantum Materials Database"}, "values": {"band_gap_eV": 0.82, "gap_type": "direct", "valence_top_at": "Γ", "conduction_bottom_at": "Γ", "least_direct_gap_eV": 0.82, "numerical_error_eV": 0.25, "quasiparticle_weight_at_valence_top": 0.74, "quasiparticle_weight_at_conduction_bottom": 0.77, "gap_between_the_same_states_in_HSE06_eV": 0.56, "gap_between_the_same_states_with_bare_exchange_eV": 6.2, "band_gap_with_spin_orbit_eV": null}, "ground_state": {"method": "r²SCAN+rVV10", "program": "dft", "energy_above_hull_meV_per_atom": 58, "band_gap_eV": 0.0, "band_gap_with_spin_orbit_eV": 0.0, "magnetic_order": "none"}, "notes_on_the_results": {"notes": ["On 64 k-points, with the screening and the empty bands cut off at 100 eV, G₀W₀'s gap is an unconverged 0.58 eV between the final edge states. Extrapolating the mesh, from 32 and 64 points, changes that by +0.06 eV. The DFT code's own correction for the incomplete basis, taken from two further runs on that finer mesh, one without it and one with it and with the program's own choice of bands and screening cutoff, changes it by +0.18 eV. The numerical error is about ±0.25 eV, mostly from the basis. The basis's share of that error isn't measured for this crystal, but is taken as 40% of the correction, and at least 0.25 eV.", "The compact d levels of Cu converge very slowly with the basis in GW, so where they form a band edge, the gap rests on the DFT code's correction for that basis, and may be off by a few tenths of an eV.", "Spin–orbit coupling leaves r²SCAN with little or no gap, so its effect isn't estimated.", "The gap with spin–orbit coupling isn't given. The coupling's effect is taken from r²SCAN's band edges, and without a hybrid the crystal has hardly any gap.", "As is usual, this G₀W₀ takes only the self-energy's diagonal, and linearises the quasiparticle equation. The weights Z are from the runs without the basis correction.", "The DFT code gives the quasiparticle levels and their correction for the basis, and our own scripts extrapolate them in k-points and interpolate them onto a denser mesh of k-points."]}, "run_times": {"this_property": ["G₀W₀@HSE06 quasiparticle energies with their ground state, 2 runs (8 atoms, 513 bands, 100 eV screening cutoff): 34 s (32 k-points) and 96 s (4×4×4 k-mesh) on 16 vCPUs.", "r²SCAN+rVV10 single point with band energies (8 atoms, 245 k-points, bands at 13 k-points): 17 s on 4 vCPUs (Intel Xeon 6975P-C).", "G₀W₀@HSE06 quasiparticle energies without the basis correction, with their ground state (8 atoms, 4×4×4 k-mesh, 513 bands, 100 eV screening cutoff): 11 min on 4 vCPUs (Intel Xeon).", "G₀W₀@HSE06 quasiparticle energies with the basis correction, with their ground state (8 atoms, 4×4×4 k-mesh, 323 bands, 100 eV screening cutoff): 9.3 min on 4 vCPUs (Intel Xeon).", "r²SCAN single point, 2 runs (8 atoms): 5 s (4×4×4 k-mesh) and 51 s (432 k-points) on 4 vCPUs.", "r²SCAN single point with band energies, 4 runs (8 atoms, 245 k-points): from 12 s (bands at 11 k-points) to 50 s (bands at 183 k-points) on 4 vCPUs, summing to 1.8 min.", "r²SCAN+SOC single point with band energies (8 atoms, 128 k-points, with a search for the band edges over many further k-points): 82 s on 4 vCPUs (Intel Xeon 6975P-C).", "Together these used 2.2 vCPU-hours."]}}